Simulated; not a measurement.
{"formula": "Ag2PtF6", "space_group": "P4_2/mnm", "property": "electric field gradients and quadrupole couplings", "method": {"name": "r²SCAN", "program": "dft", "known_error": "In our tests on 74 crystals, 83 quadrupole couplings of various elements lay typically 10% from the measured ones, and within 25% four times in five, though small ones can be far off."}, "notes": ["The gradients are for atoms at rest. Vzz is the tensor's principal value of largest size. A site's number counts its element's sites in the structure's order.", "Spin–orbit coupling is left out, which can move the gradients at and beside Pt. In our tests it moved some heavy elements' by next to nothing, and Bi's in Bi₂Se₃ by over half.", "The remaining notes are on the crystal's structure and ground state.", "r²SCAN puts Cu's and Ag's filled d levels too high, so such a compound's gap is typically 1 to 2 eV too narrow, and can close."], "values": {"sites": {"Ag": {"Vzz_1e21_V_per_m2": 1.34, "asymmetry": 0.74, "Vzz_axis": "at right angles to c"}, "Pt": {"Vzz_1e21_V_per_m2": null}, "F1": {"Vzz_1e21_V_per_m2": 21.6, "asymmetry": 0.24}, "F2": {"Vzz_1e21_V_per_m2": 20.5, "asymmetry": 0.29}}}, "structure": {"cell": {"a": 5.173, "c": 10.523}, "sites": [["Ag", "4e", 0, 0, 0.3376], ["Pt", "2a", 0, 0, 0], ["F", "4f", 0.2675, 0.2675, 0], ["F", "8j", 0.3214, 0.3214, 0.3614]], "relaxed_in": "r²SCAN", "starting_structure": "a calculated one from the Open Quantum Materials Database"}, "ground_state": {"method": "r²SCAN", "program": "dft", "energy_above_hull_meV_per_atom": 0, "magnetic_order": "none"}, "notes_on_the_results": {"notes": ["In 10²¹ V/m², Vzz comes out as +3.8 (asymmetry 0.33) at Pt. That isn't given as a value, since it's what is left of large parts that cancel, on which our codes have disagreed.", "By Löwdin's projections, Ag's d orbitals hold 9.92 electrons, and dxy + dx²−y² − (dxz + dyz)/2 − dz² is −0.02, with z along the axis of Vzz. These counts move charge from anions to cations, so they compare only between sites with like neighbours, and to about 0.03 electron. A positive imbalance makes Vzz more positive, but uneven p orbitals, which aren't counted, often outweigh it."]}, "run_times": {"this_property": ["r²SCAN single point with electric field gradients (18 atoms, 128 k-points): 14 s on 4 vCPUs (AMD EPYC).", "r²SCAN single point (18 atoms, 128 k-points): 25 s on 4 vCPUs (AMD EPYC).", "Together these used 2.6 vCPU-minutes."]}}